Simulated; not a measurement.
{"formula": "KCaI3", "space_group": "Cmcm", "property": "Bader charges", "method": {"name": "r²SCAN+rVV10, with Bader's analysis of the density", "program": "our DFT code", "known_error": "In our tests on over 100 crystals, our DFT code's and VASP's mean charges of an element differed by 0.01 e in the median, and by about 0.3 e at most, in perchlorates, where our DFT code's match a calculation with all the electrons."}, "notes": ["A Bader charge is not an oxidation state: in a salt it's usually smaller, and in an alloy it also counts how the atoms share the space.", "Our own script averages the atoms' charges, and gives any maximum of the density on a bond between two like atoms of a non-metal or metalloid to those atoms.", "The values leave out spin–orbit coupling.", "The remaining notes are on the crystal's structure and ground state.", "The gap of a halide in r²SCAN+rVV10 is typically 25 to 35% too narrow, by our tests.", "With spin–orbit coupling a gap in r²SCAN+rVV10 is usually too narrow, so it needn't be nearer the real one than the gap without."], "values": {"mean_charges_e": {"K": 0.84, "Ca": 1.53, "I": -0.79}, "mean_basin_volumes_Å3": {"K": 22.7, "Ca": 14.6, "I": 53.1}}, "structure": {"cell": {"a": 4.537, "b": 14.973, "c": 11.579}, "sites": [["K", "4c", 0, 0.2508, 0.25], ["Ca", "4a", 0, 0, 0], ["I", "4c", 0, 0.9272, 0.25], ["I", "8f", 0, 0.362, 0.5574]], "relaxed_in": "r²SCAN+rVV10", "starting_structure": "a calculated one from the Materials Project"}, "ground_state": {"method": "r²SCAN+rVV10", "program": "our DFT code", "energy_above_hull_meV_per_atom": 0, "magnetic_order": "none"}, "run_times": {"this_property": ["Our DFT code, r²SCAN+rVV10 single point with Bader charges (10 atoms, 120 k-points): 48 s on 4 vCPUs (Intel Xeon)."]}}